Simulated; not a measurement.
{"reaction": "Ti(NEt2)(OMe)3 → Ti(NEt2)(OMe)2 + OMe", "what": "Loss of OMe from (diethylamido)trimethoxotitanium as a radical, in the gas", "ligands": {"NEt2": "diethylamido", "OMe": "methoxo"}, "about": "Each species is calculated as one uncharged molecule in vacuum, in its lowest form found, whatever its form in a real solid, liquid or vapour. Molecules are chosen to fill series, and some have never been made.", "series": ["Loss of OMe from M(NEt2)(OMe)3 as a radical, in the gas", "Loss of X from Ti(NEt2)X3 as a radical, in the gas", "Loss of OMe from Ti(OMe)3Z as a radical, in the gas"], "method": {"program": "The DFT code, in Gaussian basis sets, with all electrons and scalar relativity (X2C).", "structures": "Shapes, conformers and spins were searched with the learned potential OrbMol-v2. The lowest few of each spin were then relaxed in PBE0-D3(BJ), which also gave the harmonic vibrations. That used x2c-TZVPPall on C and H, and the energies' basis on other atoms.", "energies": "Single points on those structures, each with a search for lower electronic states, in x2c-TZVPPall (quadruple zeta from K on) with added diffuse functions, and with no counterpoise correction. Open shells are unrestricted, and so is a singlet where that lowers it. Each species has the spin that is lowest in ωB97M-V, which is the main method. ωB97M(2) is a double hybrid. Its second-order term can fail badly for a partly filled d shell, above all in the first row.", "CCSD(T)": "On restricted Hartree–Fock orbitals, in x2c-TZVPPall, plus MP2's change on going to x2c-QZVPPall with added diffuse functions. Hf to Hg instead have cc-pwCVTZ-PP and cc-pwCVQZ-PP, with core potentials. The valence is correlated, with any shells just under it, and the rest is frozen. It isn't extrapolated to a complete basis.", "thermal_terms": "An ideal gas at 1 bar, of rigid rotors with PBE0-D3(BJ)'s unscaled harmonic vibrations. The entropy of modes under about 100 cm⁻¹ is damped by Grimme's formula. Only one conformer counts, so entropies and free energies of floppy molecules are rough. All the methods share these terms, and the spin–orbit shift.", "charges_and_bond_orders": "Intrinsic charges and spin populations come from the DFT code's own form of intrinsic atomic orbitals, and bond orders are Wiberg–Mayer indices in similar orbitals.", "spin_orbit_coupling": "Only degenerate radicals' first-order lowering is counted, from their PBE0 orbitals, or for a free atom from the DFT code's built-in PBE atom."}, "check_against_measurements": "This reaction counts as unchecked, as the check had too few cases like it. On 30 measured transition metals' bond enthalpies (nearly all to F, Cl or methyl, and none of them to Zr or Hf), ωB97M-V is off by a mean of 18 kJ/mol (4.8%), and passes the marks that were set beforehand.", "check_of_the_search": "Of 139 random reactions that were searched again, with 2.5 times the effort and other random starts, 0 of 263 species and 2 of 32 saddles came out over 4 kJ/mol lower. The largest fall in a barrier was 41 kJ/mol (13%). The reaction enthalpies moved by a mean of 0.1 kJ/mol (0.04%). That leaves out 1 whose repeat hadn't ended.", "doubts": ["Some of these results are doubtful; see the notes after them."], "products_less_reactants": {"enthalpy_at_298_K_kJ_per_mol": {"ωB97M-V": 381.3, "PBE0-D3(BJ)": 380.7, "r²SCAN-D4": 399.0, "ωB97M(2)": 402.9, "CCSD(T)": 411.1}, "agreement": "The 5 values agree on its sign. They span 30 kJ/mol, or 8% of ωB97M-V's.", "its_parts_kJ_per_mol": {"ωB97M-V electronic energy": 395.4, "spin–orbit shift": -0.8, "PBE0-D3(BJ) zero-point energy": -14.5, "heating to 298 K": 1.1}, "PBE0-D3(BJ)_entropy_at_298_K_J_per_mol_K": 171, "ωB97M-V_Gibbs_energy_at_1_bar_kJ_per_mol": {"298 K": 330, "500 K": 292, "700 K": 255}, "D3(BJ)_dispersion's_part_of_PBE0's_value_kJ_per_mol": 12.8}, "the_broken_bond_in_PBE0-D3(BJ)": {"ligand": "OMe", "distances_Å": {"Ti–O": 1.802}, "bond_order": 0.94, "relaxed_force_constant_N_per_m": 344, "ligand's_intrinsic_charge_e": -0.4, "ligand's_Bader_charge_e": -0.6, "electronic_energy_to_part_the_unrelaxed_fragments_kJ_per_mol": 453, "their_relaxation_afterwards_kJ_per_mol": {"the rest": -54, "the ligand": -4}}, "ceilings_on_the_rate": {"method": "A rough ceiling, as no path was searched: the equilibrium constant, times the rate at which the two products would rejoin if every collision of hard spheres 5 Å across did so, and at most kT/h. A barrier to rejoining, a change of spin or the need to line up makes the real rate lower, perhaps by powers of ten. It's the forward rate alone, in the high-pressure limit, so a small molecule at a reactor's pressure can be far slower, and a surface far faster. The rates aren't checked against measurements, and an error of 10 kJ/mol changes one 8-fold at 300 °C. The methods share their entropies, whose error can be tenfold too, and isn't in the spread.", "200 °C": {"log10_of_the_rate_per_s": {"ωB97M-V": -23.0, "PBE0-D3(BJ)": -22.9, "r²SCAN-D4": -24.9, "ωB97M(2)": -25.4, "CCSD(T)": -26.3}, "spread_across_methods_in_powers_of_ten": 3.4, "in_ωB97M-V": {"set_by": "the products' parting", "ΔH_kJ_per_mol": 380, "log10_of_the_prefactor_of_exp(−ΔH/RT)_per_s": 19.0}}, "300 °C": {"log10_of_the_rate_per_s": {"ωB97M-V": -15.6, "PBE0-D3(BJ)": -15.5, "r²SCAN-D4": -17.2, "ωB97M(2)": -17.5, "CCSD(T)": -18.3}, "spread_across_methods_in_powers_of_ten": 2.8, "in_ωB97M-V": {"set_by": "the products' parting", "ΔH_kJ_per_mol": 379, "log10_of_the_prefactor_of_exp(−ΔH/RT)_per_s": 19.0}}, "400 °C": {"log10_of_the_rate_per_s": {"ωB97M-V": -10.4, "PBE0-D3(BJ)": -10.3, "r²SCAN-D4": -11.7, "ωB97M(2)": -12.0, "CCSD(T)": -12.7}, "spread_across_methods_in_powers_of_ten": 2.4, "in_ωB97M-V": {"set_by": "the products' parting", "ΔH_kJ_per_mol": 378, "log10_of_the_prefactor_of_exp(−ΔH/RT)_per_s": 19.0}}}, "species": [{"species": "Ti(NEt2)(OMe)3", "name": "(diethylamido)trimethoxotitanium", "formula": "C7H19NO3Ti", "spin": "singlet", "starts_relaxed": {"by the learned potential": 72, "by DFT, until clearly higher": 2}, "in_PBE0-D3(BJ)": {"bonds_to_the_centre": [{"ligand": "NEt2", "count": 1, "distances_Å": {"Ti–N": 1.881}, "bond_order": 1.01, "relaxed_force_constant_N_per_m": 331, "ligand's_intrinsic_charge_e": -0.28}, {"ligand": "OMe", "count": 1, "distances_Å": {"Ti–O": 1.79}, "bond_order": 0.97, "relaxed_force_constant_N_per_m": 358, "ligand's_intrinsic_charge_e": -0.37}, {"ligand": "OMe", "count": 2, "distances_Å": {"Ti–O": 1.8}, "bond_order": 0.94, "relaxed_force_constant_N_per_m": 326, "ligand's_intrinsic_charge_e": -0.4}], "angles_degrees": {"N–Ti–O": [107, 108, 109], "O–Ti–O": [107, 112, 114]}, "centre's_charge_e": {"intrinsic": 1.45, "Bader": 2.26}, "dipole_moment_D": 0.69, "highest_filled_level_eV": -6.17, "orbital_gap_eV": 5.63, "zero_point_energy_kJ_per_mol": 691.3, "entropy_at_298_K_J_per_mol_K": 606, "strongest_harmonic_infrared_bands_[cm⁻¹,km/mol]": [[1169, 251], [1193, 578], [1204, 341], [1224, 279], [2998, 275]], "atoms_Å": "Ti 0.000 0.000 0.000; C -1.359 -3.598 -0.588; C -0.972 -2.747 0.613; N -1.249 -1.338 0.432; C -2.631 -0.941 0.627; C -3.012 -0.777 2.091; H -2.421 -3.501 -0.822; H -0.791 -3.293 -1.469; H -1.156 -4.654 -0.396; H -1.488 -3.119 1.508; H 0.097 -2.864 0.806; H -3.301 -1.664 0.144; H -2.804 0.009 0.107; H -4.060 -0.488 2.190; H -2.867 -1.706 2.645; H -2.392 -0.007 2.553; C 3.010 -0.563 0.463; O 1.636 -0.662 0.301; H 3.408 -1.504 0.856; H 3.269 0.237 1.164; H 3.502 -0.358 -0.494; C -0.958 2.744 0.898; O -0.388 1.479 0.950; H -1.031 3.106 -0.134; H -1.965 2.731 1.329; H -0.354 3.456 1.470; C -0.888 0.030 -2.902; O -0.236 0.416 -1.738; H -0.171 -0.365 -3.631; H -1.393 0.889 -3.357; H -1.637 -0.745 -2.703"}}, {"species": "Ti(NEt2)(OMe)2", "name": "(diethylamido)dimethoxotitanium", "formula": "C6H16NO2Ti", "spin": "doublet", "⟨S²⟩_in_ωB97M-V": 0.753, "starts_relaxed": {"by the learned potential": 40, "by DFT, until clearly higher": 3}, "in_PBE0-D3(BJ)": {"bonds_to_the_centre": [{"ligand": "NEt2", "count": 1, "distances_Å": {"Ti–N": 1.913}, "bond_order": 0.97, "relaxed_force_constant_N_per_m": 300, "ligand's_intrinsic_charge_e": -0.36}, {"ligand": "OMe", "count": 2, "distances_Å": {"Ti–O": 1.79}, "bond_order": 0.96, "relaxed_force_constant_N_per_m": 399, "ligand's_intrinsic_charge_e": -0.41}], "angles_degrees": {"N–Ti–O": [116, 120], "O–Ti–O": [124]}, "centre's_charge_e": {"intrinsic": 1.19, "Bader": 1.84}, "centre's_intrinsic_spin_population": 1.09, "dipole_moment_D": 0.33, "highest_filled_level_eV": -4.99, "orbital_gap_eV": 4.21, "zero_point_energy_kJ_per_mol": 581.4, "entropy_at_298_K_J_per_mol_K": 544, "strongest_harmonic_infrared_bands_[cm⁻¹,km/mol]": [[1220, 592], [1232, 254], [1244, 252], [3002, 270], [3068, 159]], "atoms_Å": "Ti 0.000 0.000 0.000; C 0.389 -3.025 1.253; C -1.002 -2.475 1.489; N -1.212 -1.169 0.909; C -2.586 -0.711 1.042; C -3.002 -0.358 2.463; H 0.604 -3.111 0.185; H 0.483 -4.016 1.701; H 1.151 -2.380 1.696; H -1.187 -2.449 2.572; H -1.743 -3.176 1.073; H -3.264 -1.482 0.645; H -2.723 0.171 0.410; H -4.028 0.016 2.476; H -2.349 0.418 2.869; H -2.957 -1.221 3.129; C 3.001 -0.892 -0.521; O 1.691 -0.517 -0.283; H 3.181 -1.911 -0.159; H 3.226 -0.866 -1.592; H 3.698 -0.220 -0.009; C -0.888 2.860 -1.014; O -0.675 1.587 -0.510; H -1.955 3.027 -1.196; H -0.354 3.006 -1.959; H -0.541 3.620 -0.306"}}, {"species": "OMe", "name": "methoxyl radical", "formula": "CH3O", "smiles": "C[O]", "spin": "doublet", "⟨S²⟩_in_ωB97M-V": 0.754}], "notes_on_the_results": {"doubts": ["ωB97M-V's reaction energy is 30 kJ/mol below CCSD(T)'s 425 (both electronic), so the main value is unsure."]}, "run_times": ["search over shapes, conformers and spins, with the learned potential OrbMol-v2, 3 runs (5 to 31 atoms): 16 to 663 s each on 4 vCPUs (AMD EPYC).", "PBE0-D3(BJ) relaxations and vibrations, in the DFT code, 2 runs (26 to 31 atoms): 695 to 788 s each on 16 vCPUs (AMD EPYC).", "single points in four functionals, with PBE0's charges and bond orders, in the DFT code, 2 runs (26 to 31 atoms): 281 to 371 s each on 16 vCPUs (AMD EPYC).", "PBE0-D3(BJ) relaxations and vibrations, in the DFT code (5 atoms): 26 s on 4 vCPUs (AMD EPYC).", "single points in four functionals, with PBE0's charges and bond orders, in the DFT code (5 atoms): 17 s on 4 vCPUs (AMD EPYC).", "CCSD(T) in a triple-zeta basis, and MP2 in a quadruple-zeta one, in the DFT code, 2 runs (26 to 31 atoms): 69 to 97 s each on one H200.", "CCSD(T) in a triple-zeta basis, and MP2 in a quadruple-zeta one, in the DFT code (5 atoms): 16 s on 4 vCPUs (AMD EPYC).", "PBE0-D3(BJ) single points of the two unrelaxed fragments, in the DFT code (26 atoms): 30 s on 8 vCPUs (AMD EPYC)."]}